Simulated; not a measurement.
{"formula": "YV6Sn2Ge4", "space_group": "P6/mmm", "property": "Bader charges", "method": {"name": "r²SCAN, with Bader's analysis of the density", "program": "our DFT code", "known_error": "In our tests on over 100 crystals, our DFT code's and VASP's mean charges of an element differed by 0.01 e in the median, and by about 0.3 e at most, in perchlorates, where our DFT code's match a calculation with all the electrons."}, "notes": ["Sites are numbered by element in the order of the structure's list, and are given only where an element's atoms differ by 0.05 e or more.", "A Bader charge is not an oxidation state: in a salt it's usually smaller, and in an alloy it also counts how the atoms share the space.", "Our own script averages the atoms' charges, and gives any maximum of the density on a bond between two like atoms of a non-metal or metalloid to those atoms.", "Electrons between the atoms, as in an electride, count as an atom's unless the density has a maximum there.", "The values leave out spin–orbit coupling.", "The remaining notes are on the crystal's structure and ground state.", "r²SCAN puts grey tin, the reference for Sn, about 0.1 eV per atom too far below white tin, the metal (against the real difference in Mehl et al., arXiv:2010.07168). So a metal's formation energy can be about 0.1 eV too high for each Sn atom, as our fit to measured intermetallics also finds, with a wide scatter. That changes its energy above the hull only where elemental Sn is a competing phase."], "structure": {"cell": {"a": 5.248, "c": 8.977}, "sites": [["Y", "1a", 0, 0, 0], ["V", "6i", 0.5, 0, 0.239], ["Sn", "2d", "1/3", "2/3", 0.5], ["Ge", "2c", "1/3", "2/3", 0], ["Ge", "2e", 0, 0, 0.311]], "relaxed_in": "r²SCAN", "starting_structure": "a calculated one from the Open Quantum Materials Database"}, "values": {"mean_charges_e": {"Y": 1.57, "V": 0.62, "Sn": -0.41, "Ge": -1.11}, "charges_of_unlike_sites_e": {"Ge1": -1.21, "Ge2": -1.02}, "mean_basin_volumes_Å3": {"Y": 14.2, "V": 11.9, "Sn": 22.2, "Ge": 21.1}}, "ground_state": {"method": "r²SCAN", "program": "our DFT code", "energy_above_hull_meV_per_atom": 71, "magnetic_order": "none"}, "run_times": {"this_property": ["Our DFT code, r²SCAN single point with Bader charges (13 atoms, 600 k-points): 54 s on 4 vCPUs (Intel Xeon)."]}}